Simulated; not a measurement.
{"formula": "Ag6AuIn2", "space_group": "C2/m", "property": "relaxed structure and formation energy", "method": {"name": "r²SCAN", "program": "dft", "known_error": "On alloys and other crystals with few anions or none in our tests, it missed measured formation enthalpies by 0.05 eV per atom and volumes by 1.5% on average. Its competing phases and elements may have used any of our builds. Put on one zero, their energies agreed within 0.13 meV per atom in nine of ten, but about one magnetic run in fifty ended in another state."}, "notes": ["A learned potential took the relaxation's first steps, and DFT finished it. No distortion of lower symmetry was looked for, except any that an order of spins or orbitals brings, so the crystal may be unstable against one.", "The values with spin–orbit coupling rest on a further run, with no atom moved. All the others leave it out.", "The hull is built from a list of measured and predicted phases of these elements, in the same method. Most of those were relaxed by a learned potential and then loosely by DFT, which in a few left the potential's cell as it was.", "In our tests the cohesive energies of 22 transition metals missed by 0.4 eV per atom on average, and a compound carries its elements' errors in proportion.", "The states at the Fermi level are averaged over about 0.1 eV.", "A label such as Ag1 counts that element's sites, in the structure's order.", "The formation energy is relative to fcc Ag, fcc Au and tetragonal In.", "Our list of phases has no other structure of this formula, so none was compared."], "values": {"formation_energy_eV_per_atom": -0.078, "energy_above_hull_meV_per_atom": 26, "cohesive_energy_eV_per_atom": 2.9, "band_gap_eV": 0.0, "states_at_fermi_level_per_eV_per_atom": 0.27, "unenhanced_sommerfeld_coefficient_mJ_per_K2_per_mol_of_atoms": 0.63, "density_g_per_cm3": 10.86, "volume_Å3_per_atom": 18.24, "magnetic_order": "none", "formation_energy_with_spin_orbit_eV_per_atom": -0.079, "band_gap_with_spin_orbit_eV": 0.0, "states_at_fermi_level_with_spin_orbit_per_eV_per_atom": 0.27, "dimensions_of_bonding": 3, "is_polar": false, "nearest_neighbours_Å": {"Ag–Ag": 2.9, "Au–In": 2.9, "Ag–In": 2.91}, "neighbours": {"Ag1": "8 Ag at 2.90 to 3.04 Å, 3 In (1 at 2.94 and 2 at 3.01 Å) and 1 Au at 2.99 Å [cuboctahedron]", "Ag2": "5 Ag (2 at 2.90, 2 at 2.91 and 1 at 2.98 Å), 3 Au (1 at 2.93 and 2 at 3.02 Å) and 4 In (1 at 2.95, 2 at 2.99 and 1 at 3.00 Å) [cuboctahedron]", "Ag3": "3 In (1 at 2.91 and 2 at 2.96 Å) and 9 Ag at 2.91 to 3.04 Å [cuboctahedron]", "Au": "4 In at 2.90 Å and 8 Ag (2 at 2.93, 2 at 2.99 and 4 at 3.02 Å) [cuboctahedron]", "In": "2 Au at 2.90 Å and 10 Ag at 2.91 to 3.01 Å [cuboctahedron]"}, "lowest_mixture_of_other_formulas": [{"formula": "Ag", "share_of_atoms": 0.667}, {"formula": "AuIn2", "space_group": "Fm-3m", "share_of_atoms": 0.333, "formation_energy_eV_per_atom": -0.312, "structure_is_from": "the Materials Project"}], "energy_above_that_mixture_meV_per_atom": 26}, "structure": {"cell": {"a": 9.51, "b": 4.166, "c": 8.878, "beta": 111}, "sites": [["Ag", "4i", 0.0073, 0, 0.6659], ["Ag", "4i", 0.3297, 0, 0.112], ["Ag", "4i", 0.3352, 0, 0.4492], ["Au", "2a", 0, 0, 0], ["In", "4i", 0.3385, 0, 0.778]], "relaxed_in": "r²SCAN", "before_relaxation": {"source": "a calculated one from the Alexandria database", "space_group": "C2/m", "cell": {"a": 9.546, "b": 4.169, "c": 9.078, "beta": 110.02}, "sites": [["Ag", "4i", 0.0072, 0, 0.6657], ["Ag", "4i", 0.3301, 0, 0.1115], ["Ag", "4i", 0.334, 0, 0.4486], ["Au", "2a", 0, 0, 0], ["In", "4i", 0.3384, 0, 0.7772]]}}, "notes_on_the_results": {"notes": ["The relaxed crystal is itself among the listed phases, one from Alexandria.", "No lower state came from starting with parallel spins."]}, "run_times": {"relaxation_and_ground_state": ["The learned potential PET-MAD, first guess at the structure, which DFT may not use (9 atoms): 12 s on 4 vCPUs (AMD EPYC).", "r²SCAN single point, 2 runs (9 atoms): 14 s (240 k-points, light settings) and 15 s (64 k-points, spin-polarised) on 4 vCPUs (AMD EPYC).", "r²SCAN single point, 3 runs (9 atoms): from 9 s (240 k-points, spin-polarised, light settings) to 12 s (576 k-points) on 16 vCPUs (AMD EPYC), summing to 30 s.", "r²SCAN relaxation, 2 runs (9 atoms): 13 s (240 k-points, 6 steps) and 17 s (576 k-points, 5 steps) on 16 vCPUs (AMD EPYC).", "r²SCAN single point with band energies (9 atoms, 288 k-points, bands at 432 k-points): 14 s on 16 vCPUs (AMD EPYC).", "r²SCAN single point with density of states (9 atoms, 144 k-points, 1,152-point k-mesh for the density of states): 9 s on 16 vCPUs (AMD EPYC).", "r²SCAN+SOC single point with density of states (9 atoms, 144 k-points, 1,152-point k-mesh for the density of states): 47 s on 16 vCPUs (AMD EPYC).", "Together these used 37 vCPU-minutes."]}}